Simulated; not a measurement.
{"formula": "Sc4CoNi2Rh", "space_group": "R-3m", "property": "magnetic ground state among collinear orders", "method": {"name": "r²SCAN", "program": "dft", "known_error": "On metals of V to Ni other than oxides and halides in our tests, it told rightly whether a magnet has a net moment or is an antiferromagnet in 82 of 96, made strong magnets' net moments 14% too large on average, and gave moments to 13 of 22 that have no magnetic order. Its competing phases and elements may have used any of our builds. Put on one zero, their energies agreed within 0.13 meV per atom in nine of ten, but about one magnetic run in fifty ended in another state."}, "notes": ["The moments are spins alone, and a site's is that within a sphere whose radius is about 0.4 of its atom's shortest bond.", "A label such as Sc1 counts that element's sites, in the structure's order.", "Moments that are too large can reverse the polarisation's sign, as they do in iron.", "r²SCAN puts the magnetic metals Cr, Fe and Co too low in energy beside many of their compounds, so one that has been made can seem unstable, most of all where that element is among its competing phases.", "In our tests r²SCAN made most magnetic metals' net moments too large, a few by over half. A weak moment can be several times too large, and even a large one may not be real."], "caution": "Some of these results are doubtful; see the notes after them.", "values": {"magnetic_order": "ferromagnetic", "kind_of_order_is_decided_in_this_method": false, "net_moment_μB_per_formula_unit": 1.67, "magnetisation_T": 0.15, "site_moments_μB": {"Sc1": -0.07, "Sc2": -0.12, "Co": 1.42, "Ni": 0.5, "Rh": 0.21}, "spin_polarisation_at_fermi_level_percent": -6, "list_of_orders": [{"order": "parallel spins", "energy_meV_per_magnetic_atom": 0}, {"order": "spins opposed in none of the Co–Ni pairs at 3.18 Å, 1/4 of the Ni–Ni pairs at 4.49 Å and none of the Co–Co pairs at 4.49 Å (0.4 μB on Ni)", "energy_meV_per_magnetic_atom": 1.4}, {"order": "spins opposed in 2/3 of the Co–Co pairs at 4.49 Å (0.1 μB on Ni)", "energy_meV_per_magnetic_atom": 10.4}]}, "structure": {"cell": {"a": 4.487, "c": 21.986}, "sites": [["Sc", "6c", 0, 0, 0.1237], ["Sc", "6c", 0, 0, 0.3738], ["Co", "3a", 0, 0, 0], ["Ni", "6c", 0, 0, 0.2498], ["Rh", "3b", 0, 0, 0.5]], "relaxed_in": "r²SCAN", "starting_structure": "a calculated one from the Alexandria database"}, "ground_state": {"method": "r²SCAN", "program": "dft", "energy_above_hull_meV_per_atom": 19}, "notes_on_the_results": {"notes": ["By their coarse meshes of k-points, the list's energies can be several meV off.", "The polarisation is averaged over about 0.1 eV, and is negative since it favours the minority spin.", "The magnetic order is undecided, since the lowest states are too close to rank with confidence. One of them has opposed spins and no net moment, and the values are for another.", "This is the lowest state found from 11 collinear starts. The list's distances and energies, per Co or Ni atom, are from rougher runs with fewer k-points, on the structure relaxed from parallel spins. With the full k-points, and relaxed only where that promised a gain, the best other state lies 1.6 meV per Co or Ni atom higher. The list leaves out further states, from +14.5 up."]}}